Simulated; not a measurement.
{"formula": "LiTlHPO3", "space_group": "C2", "property": "lattice thermal conductivity", "of": {"temperature_K": 600}, "method": {"name": "the phonons' Boltzmann equation by relaxation times, with three-phonon and isotope scattering, and wave-like tunnelling between branches, on forces from r²SCAN+rVV10", "program": "The DFT code and phono3py 4.13, with our own scripts for the force constants", "known_error": "In our tests near 300 K, some in PBEsol, crystals that were too anharmonic for this method or had imaginary modes came out at 0.3 to 4 times the measured value."}, "notes": ["Hydrogen's zero-point motion is large, and its effect on the force constants is left out.", "Wavevectors q are in the reciprocal axes of the conventional cell.", "The vibrations are calculated without spin–orbit coupling, which can shift them with such heavy atoms.", "The remaining notes are on the crystal's structure and ground state.", "The gap in r²SCAN+rVV10 is typically 20 to 30% too narrow, by our tests.", "With spin–orbit coupling a gap in r²SCAN+rVV10 is usually too narrow, so it needn't be nearer the real one than the gap without."], "caution": "Some of these results are doubtful; see the notes after them.", "structure": {"cell": {"a": 14.194, "b": 5.006, "c": 5.317, "beta": 90.73}, "sites": [["Li", "4c", 0.2483, 0, 0.1843], ["Tl", "4c", 0.0891, 0.0319, 0.7497], ["H", "4c", 0.0568, 0.6013, 0.2177], ["P", "4c", 0.1429, 0.4919, 0.3083], ["O", "4c", 0.1362, 0.1904, 0.268], ["O", "4c", 0.1494, 0.5633, 0.5871], ["O", "4c", 0.2202, 0.6218, 0.1512]], "relaxed_in": "r²SCAN+rVV10", "starting_structure": "a measured one from the Crystallography Open Database"}, "values": {}, "ground_state": {"method": "r²SCAN+rVV10", "program": "dft", "energy_above_hull_meV_per_atom": 1, "magnetic_order": "none"}, "notes_on_the_results": {"notes": ["The conductivity isn't settled, since the fitted force constants give imaginary phonons, among them a long sound wave of 7i cm⁻¹ at q = (0, 1/11, 0) (in the Brillouin zone of C2), with 70% of its kinetic energy on Tl, 16% on O and 11% on P, which may be the fit's error or a real instability.", "With the imaginary modes simply left out, phono3py gives 0.88 W/(m K) at 600 K, as a mean over directions, with principal values from 0.56 to 1.1. That is by relaxation times and tunnelling, and without four-phonon scattering. It may be far off, and counts as no value. In our test in DFT, five real crystals with modes of up to 110i cm⁻¹ came out at 0.3 to 1.9 times their measured conductivities.", "A separate calculation of its harmonic spectrum, by frozen waves, found no imaginary mode at its own wavevectors."]}, "run_times": {"this_property": ["Drawing of randomly displaced supercells: 2 s on 4 vCPUs (AMD EPYC).", "r²SCAN+rVV10 single point, 124 runs: from 5 s (42 atoms, 2×2×2 k-mesh) to 13 s (70 atoms, 2×2×2 k-mesh) on 16 vCPUs (AMD EPYC), summing to 17 min.", "r²SCAN+rVV10 single point, 22 runs: from 11 s to 16 s (both of those: 56 atoms, 4 k-points) on 4 vCPUs (AMD EPYC), summing to 4.9 min.", "r²SCAN DFPT permittivity and Born charges with their ground state (14 atoms, 60 k-points, further k-points of its own for the field's response): 12 s on 16 vCPUs (AMD EPYC).", "phono3py, harmonic phonons, after a fit of force constants to given forces (14 atoms, 594 q-points): 4.8 min on 16 vCPUs (AMD EPYC).", "phono3py, phonon Boltzmann transport by relaxation times with three-phonon scattering, after a fit of force constants to given forces (14 atoms, 594 q-points): 7.8 min on 16 vCPUs (AMD EPYC).", "Together these used 8.3 vCPU-hours."]}}